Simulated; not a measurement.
{"formula": "CaIn2Sb2", "space_group": "P6_3/mmc", "property": "electric field gradients and quadrupole couplings", "method": {"name": "r²SCAN+rVV10", "program": "dft", "known_error": "In our tests on 74 crystals, 83 quadrupole couplings of various elements lay typically 10% from the measured ones, and within 25% four times in five, though small ones can be far off."}, "notes": ["The gradients are for atoms at rest. Vzz is the tensor's principal value of largest size. A coupling is the size of eQVzz/h, for the isotope's tabulated quadrupole moment Q (Stone, IAEA, INDC(NDS)-0833, 2021).", "Spin–orbit coupling is left out, which can move the gradients at and beside In and Sb. In our tests it moved some heavy elements' by next to nothing, and Bi's in Bi₂Se₃ by over half."], "caution": "Some of these results are doubtful; see the notes after them.", "structure": {"cell": {"a": 4.46, "c": 18.406}, "sites": [["Ca", "2a", 0, 0, 0], ["In", "4f", "1/3", "2/3", 0.1743], ["Sb", "4f", "1/3", "2/3", 0.6054]], "relaxed_in": "r²SCAN+rVV10", "starting_structure": "a calculated one, made by putting other elements into a structure from the Materials Project or the Crystallography Open Database and relaxing it with the learned potential PET-OMat"}, "values": {"sites": {"Ca": {"Vzz_1e21_V_per_m2": 0.53, "asymmetry": 0.0, "isotope": "43Ca", "quadrupole_coupling_size_MHz": 0.523, "highest_NQR_line_MHz": 0.112}, "In": {"Vzz_1e21_V_per_m2": -8.85, "asymmetry": 0.0, "isotope": "115In", "quadrupole_coupling_size_MHz": 165, "highest_NQR_line_MHz": 27.5}, "Sb": {"Vzz_1e21_V_per_m2": -8.01, "asymmetry": 0.0, "Vzz_axis": "along c", "isotope": "121Sb", "quadrupole_coupling_size_MHz": 105, "highest_NQR_line_MHz": 31.6}}}, "ground_state": {"method": "r²SCAN+rVV10", "program": "dft", "energy_above_hull_meV_per_atom": 0, "magnetic_order": "none"}, "notes_on_the_results": {"notes": ["By Löwdin's projections, Sb's p orbital along the axis of Vzz holds 1.37 electrons, and the two across it 1.23 each on average. These counts move charge from anions to cations, so they compare only between sites with like neighbours, and to about 0.03 electron. In our tests an imbalance of under 0.2 electron followed the gradient poorly.", "At Ca and In, a coarser mesh of k-points may change the gradient by up to a quarter, or by 0.04 × 10²¹ V/m² where it is small."]}, "run_times": {"this_property": ["r²SCAN+rVV10 single point with electric field gradients, 2 runs (10 atoms): 13 s (784 k-points) and 19 s (1,620 k-points) on 16 vCPUs (AMD EPYC).", "r²SCAN+rVV10 single point (10 atoms, 363 k-points): 32 s on 4 vCPUs (AMD EPYC).", "Together these used 11 vCPU-minutes."]}}